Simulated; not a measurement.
{"material": "amorphous Si₈₄Zr₁₆ oxynitride with 57% N", "nominal_atomic_percent": {"N": 34.7, "O": 26.18, "Si": 32.86, "Zr": 6.26}, "how_its_cells_were_made": "The learned potential PET-MAD-S 1.6 cooled 6 melts of about 99 atoms (starting temperature 3500 to 4300 K) at 76 to 94 K/ps, with its pressure corrected to DFT's, to 45% of their starting temperature, and then to 300 K in a few ps. VASP, in r²SCAN+rVV10 without spin, then relaxed each glass's atoms and volume at 0 K. Springs kept the hot anions from pairing. So fast a quench leaves more disorder than a real glass has, and the composition may really crystallise or unmix.", "cells": 6, "density": {"method": "The volume that VASP's r²SCAN+rVV10 gave after the learned potential's quench.", "known_error": "It was 4% from the measured density (root mean square) in 45 oxide glasses and dense films.", "g_per_cm3": 3.24}, "thermal_conductivity": {"method": "Calculated by the harmonic theory of Allen and Feldman, in r²SCAN+rVV10 without spin, by our plane-wave PAW DFT code. That relaxed each cell's atoms again at its volume, to 0.003 eV/Å, and found its force constants by perturbation theory, at 500 eV and Γ. They were interpolated to 4×4×4 wavevectors, with the long-ranged forces of the Born charges. A mode's diffusivity sums its couplings to the others by the heat flux, and we gave that sum's delta function a Gaussian's standard deviation of 1.5 to 1.7 meV, which is four spacings of the lower half of the modes. The modes have Bose–Einstein statistics, and the structure is frozen at every temperature. Anharmonicity, the long free paths of sound waves, any electrons' heat and a film's interfaces are left out.", "known_error": "It usually reads low, and it failed its check on films. For about 55 bulk oxide glasses at room temperature, it gave a median 0.8 of the measured value, and 0.65 to 1.1 for eight in ten. About a quarter of those were measured as diffusivities, which we multiplied by our own heat capacities. For 19 oxide and nitride films the median was 0.8 too, but that range was 0.5 to 1.6, and it predicted the changes between one laboratory's films no better than assuming none. In–Zn and In–Ga–Zn oxides read 0.45 to 0.75, and no oxide of Hf or Zr could be checked. Other temperatures are nearly unchecked, and the cold values can be much lower still, as Si₃N₄'s was at 100 K.", "numerical_tests": "In tests on three to fourteen oxide cells each, other k-points, a higher cutoff or HSE06 moved the value at 300 K by under 2%. Twice the atoms moved Al₂O₃'s by 2%, and SiO₂'s by −1 ± 8%. VASP's force constants, with our own sum, agreed within 3% in two cells.", "at_300_k_w_per_m_k": 1.0, "its_standard_error_over_the_cells": 0.02, "by_cell_at_300_k_w_per_m_k": {"1": 1.03, "2": 1.02, "3": 0.981, "4": 0.924, "5": 1.0, "6": 1.05}, "thermal_diffusivity_at_300_k_mm2_per_s": 0.5, "by_temperature_w_per_m_k": {"100 K": 0.417, "150 K": 0.629, "200 K": 0.789, "250 K": 0.909, "300 K": 1.0, "400 K": 1.13, "500 K": 1.2, "600 K": 1.25}}, "minimum_thermal_conductivity": {"method": "Cahill and Pohl's formula, for comparison, with the speeds of sound from Voigt's averages of VASP's r²SCAN+rVV10 elastic constants. For those a learned potential proposed how the ions follow a strain.", "known_error": "For about 75 oxides and nitrides, the value at 300 K was a median 1.0 times the measured one, and 0.7 to 1.6 for eight in ten. Such cells' Young's moduli average about a fifth under the measured ones, so the speeds are probably a tenth low.", "longitudinal_and_transverse_speeds_km_per_s": [7.6, 4.34], "at_300_k_w_per_m_k": 1.3, "at_high_temperature_w_per_m_k": 1.7}, "thermodynamics": {"method": "Our harmonic sums over the same r²SCAN+rVV10 modes of our DFT code, at constant volume.", "known_error": "They weren't checked against measurements. They leave out anharmonicity, expansion, the glass transition and the configurational entropy.", "heat_capacity_j_per_g_k": {"100 K": 0.188, "150 K": 0.319, "200 K": 0.436, "250 K": 0.535, "300 K": 0.618, "400 K": 0.742, "500 K": 0.823, "600 K": 0.877}, "vibrational_entropy_at_300_k_j_per_k_and_mole_of_atoms": 12.6, "zero_point_energy_mev_per_atom": 102.0}, "vibrations": {"method": "Our sums over the same harmonic r²SCAN+rVV10 modes and Allen–Feldman diffusivities of our DFT code, with the cells pooled. A participation ratio is 1 where all atoms share a mode's energy equally.", "known_error": "They weren't checked against measurements. In four cells of various glasses, VASP's wavenumbers agreed within about 5 cm⁻¹ (root mean square). So small a cell describes the lowest band poorly, and overstates a localised mode's participation ratio.", "columns": ["per cent of the modes", "their mean diffusivity in mm²/s", "per cent of the conductivity at 300 K", "their mean participation ratio at Γ", "per cent of the infrared intensity at Γ, by the Born charges of every cell"], "by_wavenumber_per_cm": {"0 to 100": [3.1, 1.09, 11.3, 0.2, 0.3], "100 to 200": [10.6, 0.68, 23.1, 0.33, 1.1], "200 to 300": [12.7, 0.579, 22.0, 0.44, 2.4], "300 to 400": [12.9, 0.507, 17.6, 0.48, 4.1], "400 to 500": [11.5, 0.399, 10.7, 0.44, 8.1], "500 to 600": [8.7, 0.339, 5.8, 0.37, 6.8], "600 to 700": [7.6, 0.289, 3.5, 0.31, 8.0], "700 to 800": [7.6, 0.22, 2.1, 0.28, 12.0], "800 to 900": [7.5, 0.218, 1.6, 0.23, 20.7], "900 to 1000": [6.5, 0.227, 1.1, 0.18, 16.4], "1000 to 1100": [6.6, 0.251, 0.9, 0.17, 13.4], "1100 to 1200": [3.7, 0.208, 0.3, 0.1, 4.5], "1200 to 1300": [1.0, 0.08, 0.0, 0.04, 1.5], "1300 to 1400": [0.2, 0.047, 0.0, 0.02, 0.6], "1400 to 1500": [0.1, 0.012, 0.0, 0.02, 0.2]}}, "dielectric_response": {"method": "Perturbation theory in r²SCAN+rVV10 by our DFT code, on a shifted 2×2×2 mesh, with the ions' part from the harmonic modes at Γ. One soft mode can dominate that part in a cell, so these are medians over every cell.", "known_error": "These weren't themselves checked against measurements. In 356 oxide cells both constants were a median 2% above those of a method in VASP, whose static constant erred by about 25% against measured oxides. That one was 1.6 to 1.8 times too high for five of nine films with much La or Zr, and only 0.4 to 0.6 of the four highest measured constants, those of Nb₂O₅, SrTa₂O₆, LaLuO₃ and a bismuth borate.", "electronic_dielectric_constant": 3.73, "static_dielectric_constant": 9.42, "mean_born_charges_e": {"N": -2.42, "O": -2.04, "Si": 3.31, "Zr": 4.56}}, "run_times": ["r²SCAN+rVV10 relaxation, perturbation theory with a field and Allen–Feldman sums in our DFT code, 6 runs (97 to 105 atoms): 333 to 488 s each on 16 vCPUs (AMD EPYC)."]}